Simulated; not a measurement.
{"formula": "Pb0.943Cd0.057Se", "space_group": "Fm-3m", "property": "random alloy", "of": {"alloy": "Pb1-xCdxSe", "x": 0.057}, "method": {"name": "r²SCAN+rVV10 on a special quasirandom cell of 70 atoms, at 0 K and without the entropy of mixing; the gap is HSE06's without spin–orbit coupling, self-consistent on one k-point, plus what a dense mesh adds in the end members, and with degenerate band edges averaged", "program": "The DFT code, and icet 4.0 for the arrangement", "known_error": "In our tests on 56 compounds of Tl, Pb or Bi, HSE06 without spin–orbit coupling missed the measured gap by 0.5 eV on average, and was usually too wide."}, "notes": ["In our tests two codes' mixing energies differed by up to 1.3 meV per atom, which here would be 0.05 eV in the interaction parameter.", "The cell holds only 2 Cd atoms, so it is a rough stand-in for a random alloy, above all for the bowing.", "The distances are means over each shared site's 6 nearest atoms.", "The formation energy is relative to fcc Pb, hcp Cd and trigonal Se.", "Our list of phases has no other structure of this formula, so none was compared."], "values": {"band_gap_eV": 0.91, "band_gap_with_spin_orbit_eV": null, "gap_type": "direct", "valence_top_at": "L", "conduction_bottom_at": "L", "bowing_at_this_x_eV": -0.08, "end_members_gaps_in_this_structure_eV": {"PbSe": 0.72, "CdSe": 0.35}, "mixing_energy_meV_per_atom": 4.2, "interaction_parameter_eV_per_shared_site": 0.157, "formation_energy_eV_per_atom": -0.665, "density_g_per_cm3": 8.15, "volume_Å3_per_atom": 28.59, "volume_above_vegards_law_percent": 0.1, "mean_nearest_neighbour_distances_Å": {"Pb–Se": 3.07, "Cd–Se": 2.91}}, "structure": {"cell": {"a": 6.116}, "sites": [[{"Pb": 0.943, "Cd": 0.057}, "4a", 0, 0, 0], ["Se", "4b", 0.5, 0.5, 0.5]], "relaxed_in": "r²SCAN+rVV10", "starting_structure": "one between the relaxed PbSe and CdSe, both begun in the structure of PbSe, which is a measured one from the Crystallography Open Database"}, "ground_state": {"method": "r²SCAN+rVV10", "program": "dft", "energy_above_hull_meV_per_atom": 8}, "notes_on_the_results": {"notes": ["The gap with spin–orbit coupling has no value, since the coupling may have inverted r²SCAN+rVV10's bands, whose gap is 0.74 eV without it. Taken as it stands, the coupling's change of −0.51 eV would give 0.40 eV.", "The bowing is of the gap at L, which is 0.72 eV in PbSe and 3.85 in CdSe.", "Among measured and predicted phases the hull is of PbSe (Fm-3m) and CdSe (P6_3mc), and lies 4 meV per atom below the end members in this structure, from which the mixing energy is taken.", "The structure is the supercell's average, in PbSe's symmetry, and the atoms lie up to 0.21 Å from its sites. A learned potential took the relaxation's first steps, and DFT finished it."]}, "run_times": {"this_property": ["r²SCAN+rVV10 single point, 11 runs (2 atoms): from 2 s (6×6×6 k-mesh) to 8 s (11×11×11 k-mesh, spin-polarised, light settings) on 4 vCPUs, summing to 53 s.", "r²SCAN+rVV10 relaxation, 6 runs (2 atoms): from 3 s (9×9×9 k-mesh, 2 steps) to 17 s (9×9×9 k-mesh, 6 steps) on 4 vCPUs, summing to 62 s.", "r²SCAN+rVV10 relaxation (70 atoms, 2×2×2 k-mesh, 5 steps): 15 min on 16 vCPUs (Intel Xeon).", "r²SCAN+rVV10 single point with band energies, 7 runs (2 atoms): from 2 s (7×7×7 k-mesh, bands at 3 k-points) to 9 s (1,024 k-points, bands at 517 k-points) on 4 vCPUs (Intel Xeon), summing to 32 s.", "r²SCAN+rVV10 single point with band energies (70 atoms, 1 k-point, bands at 4 k-points): 4.5 min on 16 vCPUs (Intel Xeon).", "r²SCAN+rVV10+SOC single point with band energies, 3 runs (2 atoms): from 7 s (6×6×6 k-mesh, bands at 6 k-points) to 10 s (35 k-points, bands at 5 k-points) on 4 vCPUs, summing to 25 s.", "r²SCAN+rVV10+SOC single point with band energies (70 atoms, 1 k-point, bands at 1 k-point): 39 min on 16 vCPUs (AMD EPYC).", "The learned potential PET-MAD, first guess at the structure, which DFT may not use (2 atoms): 9 s on 4 vCPUs (AMD EPYC).", "The learned potential PET-MAD, relaxations of the shaken end members, with the choice of their supercell (70 atoms): 25 s on 4 vCPUs (Intel Xeon).", "HSE06 single point with band energies, 4 runs (2 atoms, bands at 5 k-points): from 11 s (7×7×7 k-mesh) to 46 s (6×6×6 k-mesh) on 16 vCPUs, summing to 86 s.", "icet and the learned potential PET-MAD, search for a special quasirandom structure, and its relaxation to start DFT from (70 atoms): 24 s on 4 vCPUs (Intel Xeon).", "HSE06 single point with unfolded bands (70 atoms, 1 k-point, bands at 1 k-point): 7.6 min on 32 vCPUs (AMD EPYC).", "Together these used 20 vCPU-hours.", "Of these, the runs added for a random alloy's supercell used 20 vCPU-hours.", "Its runs, timed or not, include those on its pure end members."]}}